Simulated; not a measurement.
{"defect": "In in place of As (an antisite)", "place": "1.1 Å into the InAs from interface 2, the lower cation-terminated (001) face of InAs under HfO₂", "stack": "HfO₂ on In-terminated InAs(001)", "series": ["In on the As site of InAs in a stack of HfO₂ on In-terminated InAs(001), by its depth at interface 2, the lower cation-terminated (001) face of InAs under HfO₂"], "model": "The clean cell has 227 atoms and is 12.2 × 12.2 Å in the plane. It repeats 16 Å of InAs and 12 Å of amorphous HfO₂, with no vacuum. The cell is a periodic stack of 16 Å of InAs(001), at its own r²SCAN lattice in the plane, and 12 Å of amorphous HfO₂, of about 9.9 g/cm³. The channel's two faces have 35 In–O and 2 In–H bonds. The film has just enough oxygen to close every shell. The learned potentials NEP89 and PET-MAD melted the film and cooled it over about 160 ps, with restraints that kept the faces' chosen bonds, the layers and a small dipole, and kept it from crystallising. It was chosen from several such quenches for a clean gap and a weak field in the channel, in r²SCAN. r²SCAN made and undid 24 defects in it, to let it settle, and relaxed its atoms and its period. A real interface has many local structures, and this is only one model.", "method": "Plane-wave PAW DFT in our DFT code, with waves that fade out about a cutoff of 510 eV and end at 561, the one k-point (¼, ¼, ¼) and 0.01 eV of Gaussian smearing. The meta-GGA r²SCAN and the screened hybrid HSE06 each relaxed all the atoms, at a fixed lattice. The learned potential PET-MAD, which knows no charge, relaxed 48 starts near this site and proposed 25 forms. Rough neutral single points, and then the relaxed states' orbitals, suggested which charges could be stable with the Fermi level between about -0.3 and 1.1 eV on HSE06's scale below. No charge past ±4 was tried, nor past ±2 in a cell that differs from the clean one only by an O atom or an added H. r²SCAN relaxed the likeliest forms, and some that were built by rule, with the charge +4, +3, +2, +1, 0, −1 or −2. In each charge that it held, it also relaxed any new form among the lowest two that another learned potential found from those forms and 32 or more distortions. That search had two rounds, whose starts and forms are counted together, repeats included. The second had more and other distortions, and handed up to twice as many forms to r²SCAN. In the end each charge's Gaussian was moved across the layers from the defect's centre, by its fitted dipole over that charge and by 4 Å at most. The dipole was fitted again there, and that correction is the one used unless it gave a lower energy. The forms were then ranked again. HSE06 relaxed the lowest of them and further starts, with the charge +4, +3, +2, +1, 0, −1 or −2. Each charge's lowest state was then solved again, in every functional, with a free spin and a search for lower electronic states. A charge counts only if it stays at the defect. Its periodic images are removed by this study's own solution of Komsa and Pasquarello's model, with a Gaussian charge and a fitted dipole between layers of calculated permittivity, lined up at the far atoms. As a check, HSE06 relaxed each state again in a cell of twice the area, without that search. A layer's band edges are calculated apart, in the same functional on a k-mesh, and lined up by the potential at its inner atoms. They are the bulk material's, and lack a thin layer's confinement, though a monolayer's are those of the lone sheet. A crystal's have r²SCAN's shift from spin–orbit coupling, which nothing else has, and a glass's lie in the tails of its bands. No energy has vibrations or temperature.", "known_errors": "Against 10 measured levels of dangling bonds at Si and SiC under SiO₂, HSE06 was 0.58 eV off on average (28% of the gap). That failed our check, as it did no better between like cases than predicting no change. On Si its +1/0 levels were on average 0.31 eV too low (28%), and its 0/−1 levels 0.13 eV too high (12%). On SiC those of a C adatom over a second-layer C, which may not be the measured centre, were 2.01 eV too high (62%). Against 46 measured levels of main-group defects in bulk crystals, placed in the middle of such stacks' channels, HSE06 gave a value for 43, and was 0.13 eV off on average (7% of the gap). That missed our marks, but beat predicting no change between like cases. Against 24 measured levels of transition metals placed likewise, HSE06 was 0.18 eV off on average (13% of the gap). That passed our check. Against 9 measured levels in insulators, which are less surely assigned, HSE06 gave a value for 7, and was 0.54 eV off on average (8% of the insulator's calculated gap), mostly too low. That missed our marks, but beat predicting no change between like cases. Against 36 measured valence offsets at insulators, HSE06 was 0.73 eV off on average (36% of their size), mostly too low. That missed our marks, but beat predicting no change between like cases. HSE06's isotropic hyperfine couplings were a median of 22% from 9 measured ones. That missed our marks, but beat predicting no change between like cases. A 4×4 k-mesh moved r²SCAN's formation energies of seven defects by up to 0.03 eV (about 1%) in a stack on Si that is 12 Å wide, and a Si vacancy's by 0.18 eV (about 5%) in one of 11 Å. The search for forms had one round unless the method says two, and it can miss a lower one, above all in a glass. After one round, a harder search put some charge over 0.1 eV lower in r²SCAN in 18 of 70 random defects, by 0.55 eV on average (19% of those formation energies) and up to 1.3. After two, a third round did so in 8 of 50 others, by 0.47 eV on average (23% of those formation energies) and up to 1.0. A state with fewer than two unpaired electrons had our DFT code's light search for lower electronic states, and its standard one lowered none of 180 such states. In 139 defects, VASP's r²SCAN levels on the same structures differed by 0.02 eV on average (0.8% of the first layer's HSE06 gap).", "notes": ["In HSE06 these atoms have left their sites in the clean stack, by up to 2.4 Å: in charge +4, In228 and O104; in charge +3, In228 and In8; in charge +2, In228, In8 and O104; in charge +1, In8. The energies and levels of such a charge include that rearrangement.", "In HSE06's charge +4, +3 and +2 the stack has rebonded well beyond the defect, and an atom over 5 Å away has moved by over 1 Å. Its energy and levels include that rearrangement.", "A cell of twice the area moves HSE06's energy of charge +2 by +0.50 eV, so the values aren't converged to better than that.", "In a cell of twice the area, charge +2 relaxed to other bonds, which is part of its change there.", "In HSE06's charge +4 and +3 the atoms that have moved or rebonded reach nearly or right across the cell, so that form may need its own periodic images. ", "In charge +1 it lies 2.2 Å into the InAs from interface 2, the lower cation-terminated (001) face of InAs under HfO₂.", "At a level outside the gap of InAs, one of the two charges would in time give its carrier to those bands. It stays at the defect here, since this thin cell's gap is wider or its own atoms hold it."], "conventions": "Edges, levels and orbitals count from each functional's own valence edge of InAs, where that layer comes nearest to the defect. A formation energy has the Fermi level there, and exchanges atoms with tetragonal In and grey As. A solid element has its r²SCAN structure, with rVV10 for As, a dense k-mesh, and no spin unless it's Cr, Mn, Fe, Co or Ni. A hybrid's energy for a metal is a doubtful zero, as the program often warned there of an unstable state, and its search lowered Co and Ni by 0.1 to 0.3 eV an atom. Atoms keep their numbers in the clean stack. The near atoms' places count from the defect's centre, with z across the layers. Each is at its periodic image nearest that, so a bond may cross the cell's edge. An IAO charge is an atom's charge in our DFT code's intrinsic atomic orbitals. A distortion includes any shift of whole layers against each other, which so small a cell can exaggerate.", "the_site_in_the_clean_stack_in_HSE06": {"atoms": [{"atom": "As13", "bonds_angstrom": ["In 2.641", "In 2.655", "In 2.682", "In 2.685"], "bond_angles_degrees": [99.4, 105.5, 106.2, 111.7, 115.4, 118.3], "iao_charge": -0.31}]}, "band_edges_eV": {"HSE06": {"InAs": {"valence": 0.0, "conduction": 0.25}, "amorphous HfO₂": {"valence": -2.15, "conduction": 3.41}}, "HISS": {"InAs": {"valence": 0.0, "conduction": 0.55}, "amorphous HfO₂": {"valence": -2.63, "conduction": 3.73}}, "TASK": {"InAs": {"valence": 0.0, "conduction": 0.57}, "amorphous HfO₂": {"valence": -1.71, "conduction": 3.6}}, "r²SCAN": {"InAs": {"valence": 0.0, "conduction": -0.02}, "amorphous HfO₂": {"valence": -1.64, "conduction": 2.81}}}, "lowest held charges as the Fermi level rises through the gap of InAs": {"HSE06": ["+4"], "HISS": ["+4", "0"], "TASK": ["+4", "0", "−1"], "r²SCAN": ["+4"]}, "charge_transition_levels": [{"charges": "+4/+3", "eV": {"HSE06": 0.76, "HISS": 0.85, "TASK": 0.82, "r²SCAN": 0.4}, "against InAs": {"over the conduction edge": ["HSE06", "HISS", "TASK", "r²SCAN"]}, "in_HSE06": {"both_charges_can_be_the_lowest": false, "mass_weighted_distortion_angstrom_root_u": 20.1, "note": "The two charges differ in their bonds, so the distortion and any relaxation energy include that rebonding, which may have a barrier.", "from the edges of InAs, eV": {"over_valence": 0.76, "under_conduction": -0.51}, "from the edges of amorphous HfO₂, eV": {"over_valence": 2.91, "under_conduction": 2.65}, "at the fixed atoms of charge +3": {"vertical_level_eV": -0.19, "relaxation_energy_eV": 0.95}}}, {"charges": "+4/0", "eV": {"HSE06": 0.34, "HISS": 0.45, "TASK": 0.2, "r²SCAN": 0.13}, "against InAs": {"over the conduction edge": ["HSE06", "r²SCAN"], "in the gap": ["HISS", "TASK"]}, "in_HSE06": {"both_charges_can_be_the_lowest": true, "mass_weighted_distortion_angstrom_root_u": 44.3, "that without the shift of the whole InAs against the rest": 40.2, "note": "The two charges differ in their bonds, so the distortion and any relaxation energy include that rebonding, which may have a barrier.", "from the edges of InAs, eV": {"over_valence": 0.34, "under_conduction": -0.1}, "from the edges of amorphous HfO₂, eV": {"over_valence": 2.49, "under_conduction": 3.06}}}, {"charges": "+3/+2", "eV": {"HSE06": 0.04, "HISS": 0.29, "TASK": -0.21, "r²SCAN": -0.15}, "against InAs": {"in the gap": ["HSE06", "HISS"], "under the valence edge": ["TASK", "r²SCAN"]}, "in_HSE06": {"both_charges_can_be_the_lowest": false, "mass_weighted_distortion_angstrom_root_u": 26.3, "note": "The two charges differ in their bonds, so the distortion and any relaxation energy include that rebonding, which may have a barrier.", "from the edges of InAs, eV": {"over_valence": 0.04, "under_conduction": 0.21}, "from the edges of amorphous HfO₂, eV": {"over_valence": 2.19, "under_conduction": 3.37}}}, {"charges": "+2/+1", "eV": {"HSE06": 0.39, "HISS": 0.33, "TASK": 0.16, "r²SCAN": 0.35}, "against InAs": {"over the conduction edge": ["HSE06", "r²SCAN"], "in the gap": ["HISS", "TASK"]}, "in_HSE06": {"both_charges_can_be_the_lowest": false, "mass_weighted_distortion_angstrom_root_u": 48.3, "note": "The two charges differ in their bonds, so the distortion and any relaxation energy include that rebonding, which may have a barrier.", "from the edges of InAs, eV": {"over_valence": 0.39, "under_conduction": -0.15}, "from the edges of amorphous HfO₂, eV": {"over_valence": 2.54, "under_conduction": 3.01}, "at the fixed atoms of charge +1": {"vertical_level_eV": -0.21, "relaxation_energy_eV": 0.6}, "eV in a cell of twice the area": -0.13}}, {"charges": "+1/0", "eV": {"HSE06": 0.18, "HISS": 0.33, "TASK": 0.03, "r²SCAN": -0.06}, "against InAs": {"in the gap": ["HSE06", "HISS", "TASK"], "under the valence edge": ["r²SCAN"]}, "in_HSE06": {"both_charges_can_be_the_lowest": false, "mass_weighted_distortion_angstrom_root_u": 43.4, "note": "The two charges differ in their bonds, so the distortion and any relaxation energy include that rebonding, which may have a barrier.", "from the edges of InAs, eV": {"over_valence": 0.18, "under_conduction": 0.06}, "from the edges of amorphous HfO₂, eV": {"over_valence": 2.33, "under_conduction": 3.22}, "at the fixed atoms of charge +1": {"vertical_level_eV": 0.69, "relaxation_energy_eV": 0.51}, "at the fixed atoms of charge 0": {"vertical_level_eV": -0.2, "relaxation_energy_eV": 0.39}, "eV in a cell of twice the area": 0.21}}, {"charges": "0/−1", "eV": {"HSE06": 0.66, "HISS": 0.73, "TASK": 0.55, "r²SCAN": 0.48}, "against InAs": {"over the conduction edge": ["HSE06", "HISS", "r²SCAN"], "in the gap": ["TASK"]}, "in_HSE06": {"both_charges_can_be_the_lowest": true, "mass_weighted_distortion_angstrom_root_u": 25.0, "note": "The two charges differ in their bonds, so the distortion and any relaxation energy include that rebonding, which may have a barrier.", "from the edges of InAs, eV": {"over_valence": 0.66, "under_conduction": -0.41}, "from the edges of amorphous HfO₂, eV": {"over_valence": 2.81, "under_conduction": 2.75}, "at the fixed atoms of charge −1": {"vertical_level_eV": 0.11, "relaxation_energy_eV": 0.55}, "eV in a cell of twice the area": 0.72}}, {"charges": "−1/−2", "eV": {"HSE06": 0.74, "HISS": 0.87, "TASK": 0.72, "r²SCAN": 0.57}, "against InAs": {"over the conduction edge": ["HSE06", "HISS", "TASK", "r²SCAN"]}, "in_HSE06": {"both_charges_can_be_the_lowest": true, "mass_weighted_distortion_angstrom_root_u": 3.8, "from the edges of InAs, eV": {"over_valence": 0.74, "under_conduction": -0.5}, "from the edges of amorphous HfO₂, eV": {"over_valence": 2.89, "under_conduction": 2.66}, "at the fixed atoms of charge −1": {"vertical_level_eV": 1.05, "relaxation_energy_eV": 0.3}, "at the fixed atoms of charge −2": {"vertical_level_eV": 0.48, "relaxation_energy_eV": 0.27}, "eV in a cell of twice the area": 0.68}}], "U = E(q+1) + E(q−1) − 2E(q), in eV, by q": {"+3": {"HSE06": -0.72, "HISS": -0.57, "TASK": -1.03, "r²SCAN": -0.55}, "+2": {"HSE06": 0.35, "HISS": 0.04, "TASK": 0.37, "r²SCAN": 0.51}, "+1": {"HSE06": -0.21, "HISS": 0.01, "TASK": -0.13, "r²SCAN": -0.41}, "0": {"HSE06": 0.47, "HISS": 0.4, "TASK": 0.53, "r²SCAN": 0.54}, "−1": {"HSE06": 0.08, "HISS": 0.14, "TASK": 0.16, "r²SCAN": 0.09}}, "charge_states": [{"charge": "+4", "formation_energy_eV": {"HSE06": 0.57, "HISS": 0.27, "r²SCAN": 1.25}, "in_HSE06": {"net_spin_moment_mu_B": 0, "atoms": [{"atom": "In228", "bonds_angstrom": {"O193": 2.149, "O112": 2.196, "O109": 2.392, "In22": 2.893}, "bond_angles_degrees": [75.8, 78.0, 78.5, 119.4, 130.0, 149.2], "iao_charge": 0.7}, {"atom": "In1", "bonds_angstrom": {"O104": 2.163, "O105": 2.186, "O103": 2.215, "As14": 2.602, "As9": 2.769}, "iao_charge": 0.8, "iao_charge_in_the_clean_stack": 0.76}, {"atom": "O193", "bonds_angstrom": {"Hf146": 2.017, "In228": 2.149, "Hf115": 2.253}, "bond_angles_degrees": [86.1, 100.7, 157.7], "iao_charge": -0.8, "iao_charge_in_the_clean_stack": -0.81}, {"atom": "In5", "bonds_angstrom": {"O109": 2.132, "O218": 2.163, "O184": 2.191, "As10": 2.608}, "bond_angles_degrees": [80.7, 94.9, 102.1, 104.7, 124.5, 131.4], "iao_charge": 0.93, "iao_charge_in_the_clean_stack": 0.83}, {"atom": "O104", "bonds_angstrom": {"Hf222": 1.972, "In1": 2.163, "In2": 2.333}, "bond_angles_degrees": [94.1, 104.0, 119.9], "iao_charge": -0.81, "iao_charge_in_the_clean_stack": -0.81}, {"atom": "O112", "bonds_angstrom": {"Hf115": 2.054, "In8": 2.108, "In228": 2.196}, "bond_angles_degrees": [90.0, 109.6, 141.5], "iao_charge": -0.81, "iao_charge_in_the_clean_stack": -0.8}, {"atom": "Hf200", "bonds_angstrom": {"O169": 2.014, "O102": 2.035, "O190": 2.066, "O189": 2.1, "O153": 2.237, "O134": 2.379, "O111": 2.528}, "iao_charge": 1.57, "iao_charge_in_the_clean_stack": 1.61}, {"atom": "Hf120", "bonds_angstrom": {"O202": 2.001, "O190": 2.051, "O157": 2.084, "O121": 2.113, "O218": 2.22, "O124": 2.287}, "iao_charge": 1.63, "iao_charge_in_the_clean_stack": 1.58}], "new_bonds_angstrom": {"In1–O104": 2.16, "In2–O104": 2.33, "In5–O184": 2.19, "In5–O218": 2.16, "In8–O134": 2.21, "In22–In228": 2.89, "O109–In228": 2.39, "O111–Hf200": 2.53, "O112–In228": 2.2, "O129–Hf158": 2.16, "O145–Hf221": 2.36, "O153–Hf200": 2.24, "O193–In228": 2.15}, "broken_bonds_angstrom": {"In1–O193": 3.22, "In5–O104": 2.96, "O112–Hf200": 3.54, "Hf120–O152": 3.44, "O135–Hf221": 3.11, "Hf150–O155": 3.17, "Hf158–O202": 3.22}, "largest_move_of_a_host_atom_angstrom": {"within 5 Å": 1.1, "beyond": 1.79}, "included_correction_for_periodic_images_eV": 0.54, "near_atoms_angstrom": {"In228": [1.74, -0.01, -0.33], "O109": [0.31, -1.18, -1.84], "In5": [-1.73, -1.4, -1.28], "O112": [1.17, 1.58, -1.73], "In22": [2.0, -0.94, 2.4], "Hf115": [1.27, 0.24, -3.29], "As10": [-2.54, -2.28, 1.04], "O193": [3.05, -0.29, -2.01], "O218": [-2.75, -0.25, -2.81], "In23": [-1.48, 2.5, 2.78], "In8": [1.97, 3.42, -1.09], "O202": [-0.43, 0.4, -4.24], "Hf179": [0.39, -2.94, -3.1], "O184": [-1.51, -3.2, -2.51], "As14": [3.52, -2.67, 1.06], "H108": [-3.96, 1.9, -1.66], "O102": [0.28, 4.43, -1.76], "Hf120": [-2.2, 1.32, -4.28], "O104": [-4.65, -1.65, -0.85], "O190": [-1.23, 3.07, -3.86], "Hf222": [-4.59, -1.13, -2.76], "Hf146": [4.56, 0.09, -3.29], "In1": [5.45, -1.72, -0.4], "In2": [-4.27, -3.86, -0.23], "Hf200": [0.39, 4.35, -3.79], "O134": [2.64, 4.28, -3.01], "O124": [-3.75, 2.94, -3.81], "As9": [-6.01, 0.57, 0.95], "O105": [5.45, -1.69, -2.59], "O189": [1.65, 3.46, -5.21], "O157": [-1.61, 1.66, -6.25], "O111": [-1.6, 5.78, -3.16], "O121": [-3.87, 0.93, -5.52], "O103": [5.84, -3.81, -1.02], "O169": [1.16, -6.05, -4.18], "O153": [-0.77, 5.06, -5.56]}}, "higher_forms_without_the_electronic_search": {"HSE06": [{"eV_higher": 0.12, "net_spin_moment_mu_B": 0, "new_bonds_angstrom": {"In1–O104": 2.16, "In2–O104": 2.34, "In5–O184": 2.17, "In5–O218": 2.17, "In8–O134": 2.19, "In22–In228": 3.02, "O109–In228": 2.34, "O111–Hf200": 2.78, "O129–Hf158": 2.17, "O145–Hf221": 2.45, "Hf148–O157": 2.72, "O153–Hf200": 2.31, "O193–In228": 2.11}, "broken_bonds_angstrom": {"In1–O193": 3.47, "In5–O104": 2.88, "In86–O92": 2.9, "Hf120–O152": 3.46, "O135–Hf221": 3.02, "Hf158–O202": 2.98}}], "r²SCAN": [{"eV_higher": 0.05, "net_spin_moment_mu_B": 0, "new_bonds_angstrom": {"In1–O104": 2.2, "In2–O104": 2.37, "In5–O184": 2.17, "In5–O218": 2.2, "In8–O134": 2.2, "In22–In228": 3.04, "O109–In228": 2.35, "O111–Hf200": 2.75, "O129–Hf158": 2.2, "O145–Hf221": 2.48, "Hf148–O157": 2.6, "O153–Hf200": 2.29, "O193–In228": 2.12}, "broken_bonds_angstrom": {"In1–O193": 3.52, "In5–O104": 2.77, "Hf120–O152": 3.54, "O122–Hf148": 3.18, "O135–Hf221": 2.96}}, {"eV_higher": 0.51, "net_spin_moment_mu_B": 0, "new_bonds_angstrom": {"In5–O184": 2.17, "In8–O134": 2.23, "In22–In228": 3.04, "O109–In228": 2.37, "O193–In228": 2.12}, "broken_bonds_angstrom": {"In1–O193": 3.38}}, {"eV_higher": 0.67, "net_spin_moment_mu_B": 0, "new_bonds_angstrom": {"In2–O104": 2.13, "In5–O184": 2.16, "In5–O218": 2.21, "In8–O134": 2.21, "As10–In228": 2.61, "In22–In228": 2.89, "In23–In228": 2.97, "O129–Hf158": 2.21, "O145–Hf221": 2.48, "Hf148–O157": 2.68, "O153–Hf200": 2.33}, "broken_bonds_angstrom": {"In2–As10": 3.27, "Hf120–O152": 3.52, "O122–Hf148": 3.17, "O135–Hf221": 3.02, "Hf158–O202": 2.93}}, {"eV_higher": 0.82, "net_spin_moment_mu_B": 0, "new_bonds_angstrom": {"In3–O103": 2.25, "In5–O184": 2.2, "In8–O101": 2.49, "In8–O134": 2.12, "As16–In228": 2.66, "In22–In228": 3.02, "In23–In228": 3.01, "O145–Hf221": 2.35}, "broken_bonds_angstrom": {"In1–O103": 3.57, "In3–As16": 4.17}}, {"eV_higher": 1.01, "net_spin_moment_mu_B": 0, "new_bonds_angstrom": {"In5–O184": 2.21, "In8–O134": 2.14, "As16–In228": 2.68, "In22–In228": 3.01, "In23–In228": 3.04}, "broken_bonds_angstrom": {"In3–As16": 3.94}}]}}, {"charge": "+3", "formation_energy_eV": {"HSE06": 1.33, "HISS": 1.12, "r²SCAN": 1.65}, "in_HSE06": {"net_spin_moment_mu_B": 1, "atoms": [{"atom": "In228", "bonds_angstrom": {"O193": 2.107, "O109": 2.26, "In22": 3.041}, "bond_angles_degrees": [77.0, 134.3, 139.1], "iao_charge": 0.56}, {"atom": "In5", "bonds_angstrom": {"O104": 2.344, "O184": 2.37, "O109": 2.491, "As10": 2.731}, "bond_angles_degrees": [71.3, 72.5, 96.8, 98.2, 131.5, 155.1], "iao_charge": 0.63, "iao_charge_in_the_clean_stack": 0.83}, {"atom": "In1", "bonds_angstrom": {"O103": 2.146, "O105": 2.158, "O104": 2.222, "As9": 2.649, "As14": 2.754}, "iao_charge": 0.8, "iao_charge_in_the_clean_stack": 0.76}, {"atom": "O193", "bonds_angstrom": {"Hf146": 2.057, "In228": 2.107, "Hf115": 2.248}, "bond_angles_degrees": [96.6, 103.7, 159.6], "iao_charge": -0.81, "iao_charge_in_the_clean_stack": -0.81}, {"atom": "In86", "bonds_angstrom": {"O98": 2.13, "O223": 2.136, "As77": 2.616, "As78": 2.628}, "bond_angles_degrees": [79.4, 92.6, 95.0, 98.0, 110.5, 151.2], "iao_charge": 0.79, "iao_charge_in_the_clean_stack": 0.82}, {"atom": "O92", "bonds_angstrom": {"Hf170": 1.946, "In85": 2.093}, "bond_angles_degrees": [124.1], "iao_charge": -0.79, "iao_charge_in_the_clean_stack": -0.81}, {"atom": "Hf120", "bonds_angstrom": {"O218": 2.034, "O190": 2.039, "O121": 2.094, "O157": 2.133, "O202": 2.151, "O124": 2.212}, "iao_charge": 1.59, "iao_charge_in_the_clean_stack": 1.58}, {"atom": "O152", "bonds_angstrom": {"Hf137": 1.951, "Hf148": 2.013}, "bond_angles_degrees": [113.7], "iao_charge": -0.75, "iao_charge_in_the_clean_stack": -0.79}], "new_bonds_angstrom": {"In1–O104": 2.22, "In5–O184": 2.37, "In8–O134": 2.2, "In22–In228": 3.04, "O109–In228": 2.26, "Hf127–O156": 2.57, "O129–Hf158": 2.34, "Hf131–O173": 2.81, "O145–Hf221": 2.46, "Hf148–O157": 2.43, "O153–Hf200": 2.2, "O193–In228": 2.11}, "broken_bonds_angstrom": {"In1–O193": 3.76, "In86–O92": 2.8, "Hf120–O152": 3.73, "O135–Hf221": 2.99, "Hf141–O152": 2.98}, "largest_move_of_a_host_atom_angstrom": {"within 5 Å": 1.27, "beyond": 1.26}, "hirshfeld_spins": {"In5": 0.4, "As10": 0.19, "O109": 0.06}, "hyperfine_couplings_MHz": [{"atom": "In5", "isotope": "In-115", "isotropic": 7065.9, "principal_values": [7010.1, 7021.6, 7165.8]}, {"atom": "As10", "isotope": "As-75", "isotropic": 551.3, "principal_values": [486.7, 489.5, 677.6]}, {"atom": "In21", "isotope": "In-115", "isotropic": 87.1, "principal_values": [74.5, 76.9, 109.8]}, {"atom": "O109", "isotope": "O-17", "isotropic": -72.5, "principal_values": [-90.7, -63.5, -63.3]}], "localised_orbitals": [{"eV": -0.07, "spin": "up", "filling": 1.0, "share_on_the_near_atoms": 0.44, "largest_shares": {"In5": 0.33, "As10": 0.2, "O109": 0.06}}], "included_correction_for_periodic_images_eV": 0.36, "near_atoms_angstrom": {"In228": [1.74, -0.28, -0.43], "O109": [0.33, -0.85, -2.1], "In5": [-1.9, -1.14, -1.03], "In22": [2.07, -1.14, 2.47], "O193": [2.93, -0.03, -2.16], "O112": [1.16, 2.27, -2.73], "Hf115": [1.23, 0.42, -3.57], "As10": [-2.67, -2.47, 1.23], "In23": [-1.5, 2.46, 2.75], "Hf179": [0.33, -2.73, -3.11], "O184": [-1.54, -3.02, -2.43], "In8": [2.06, 3.44, -1.22], "O218": [-2.69, -0.06, -3.23], "O104": [-4.24, -1.27, -1.0], "As14": [3.65, -2.57, 0.92], "H108": [-3.86, 1.97, -1.77], "O102": [0.37, 4.59, -1.71], "O202": [-0.33, 0.62, -4.91], "O190": [-1.31, 3.14, -3.79], "Hf120": [-2.26, 1.48, -4.48], "Hf146": [4.6, 0.15, -3.34], "As9": [-5.82, 0.6, 1.04], "In1": [5.86, -1.57, -0.38], "O105": [5.51, -1.59, -2.51], "O124": [-3.76, 3.03, -4.02], "O157": [-1.71, 2.1, -6.45], "O121": [-3.87, 1.01, -5.74], "Hf137": [-2.63, 4.69, -4.52], "O103": [-6.07, -3.63, -0.92], "O152": [-2.9, 4.58, -6.45], "Hf148": [-1.2, 4.24, -7.49], "Hf170": [-0.91, -2.93, -10.73], "O98": [2.64, -2.79, -11.96], "O92": [-0.2, -3.02, -12.54], "As77": [0.07, 0.55, 13.29], "As78": [3.09, -2.49, 12.83], "O223": [3.54, -0.46, -13.04], "In86": [2.02, -1.79, -13.73], "In85": [-0.7, -4.5, -13.93]}}, "higher_forms_without_the_electronic_search": {"HSE06": [{"eV_higher": 0.03, "net_spin_moment_mu_B": 1, "new_bonds_angstrom": {"In1–O104": 2.15, "In2–O104": 2.38, "In5–O218": 2.29, "In8–O134": 2.2, "In22–In228": 2.91, "O109–In228": 2.35, "O111–Hf200": 2.51, "O112–In228": 2.2, "O129–Hf158": 2.2, "O145–Hf221": 2.37, "O153–Hf200": 2.24, "O193–In228": 2.14}, "broken_bonds_angstrom": {"In1–O193": 3.22, "In5–O104": 3.14, "In86–O92": 2.79, "O112–Hf200": 3.5, "Hf120–O152": 3.4, "O135–Hf221": 3.1, "Hf158–O202": 3.1}}], "r²SCAN": [{"eV_higher": 0.08, "net_spin_moment_mu_B": 1, "new_bonds_angstrom": {"In1–O104": 2.17, "In2–O104": 2.38, "In5–O218": 2.29, "In8–O134": 2.2, "In22–In228": 2.95, "O109–In228": 2.35, "O111–Hf200": 2.5, "O112–In228": 2.24, "O129–Hf158": 2.25, "O145–Hf221": 2.39, "Hf148–O157": 2.66, "O153–Hf200": 2.23, "O193–In228": 2.14}, "broken_bonds_angstrom": {"In1–O193": 3.25, "In5–O104": 3.1, "O112–Hf200": 3.38, "Hf120–O152": 3.47, "O122–Hf148": 3.15, "O135–Hf221": 3.04}}, {"eV_higher": 0.12, "net_spin_moment_mu_B": 1, "new_bonds_angstrom": {"In3–O103": 2.24, "In5–O184": 2.21, "In8–O101": 2.4, "In8–O134": 2.12, "As16–In228": 2.67, "In22–In228": 2.86, "In23–In228": 2.87, "O145–Hf221": 2.34}, "broken_bonds_angstrom": {"In1–O103": 3.59, "In3–As16": 4.34}}, {"eV_higher": 0.17, "net_spin_moment_mu_B": 1, "new_bonds_angstrom": {"In2–O104": 2.12, "In5–O184": 2.16, "In5–O218": 2.22, "In8–O134": 2.22, "As10–In228": 2.63, "In22–In228": 2.8, "In23–In228": 2.81, "O129–Hf158": 2.21, "O145–Hf221": 2.47, "Hf148–O157": 2.67, "O153–Hf200": 2.34}, "broken_bonds_angstrom": {"In2–As10": 3.44, "Hf120–O152": 3.52, "O122–Hf148": 3.18, "O135–Hf221": 3.03, "Hf158–O202": 2.93}}, {"eV_higher": 0.44, "net_spin_moment_mu_B": 1, "new_bonds_angstrom": {"In5–O184": 2.17, "In8–In228": 3.05, "In22–In228": 2.96, "O109–In228": 2.33, "O193–In228": 2.17}, "broken_bonds_angstrom": {"In1–O193": 3.31}}, {"eV_higher": 0.66, "net_spin_moment_mu_B": 1, "new_bonds_angstrom": {"In3–O103": 2.4, "In5–O184": 2.18, "In5–O218": 2.32, "In5–In228": 3.25, "In8–O134": 2.21, "As10–In228": 2.84, "In22–In228": 2.9, "In23–In228": 2.94, "O145–Hf221": 2.32, "Hf148–O157": 2.74, "O153–Hf200": 2.33}, "broken_bonds_angstrom": {"In1–O103": 3.48, "Hf120–O152": 3.39, "O135–Hf221": 3.03}}, {"eV_higher": 0.93, "net_spin_moment_mu_B": 1, "new_bonds_angstrom": {"In3–O134": 2.36, "In5–O184": 2.15, "In5–In228": 2.99, "In8–In228": 3.09, "O109–In228": 2.13}, "broken_bonds_angstrom": {"In5–O109": 3.07}}]}}, {"charge": "+2", "formation_energy_eV": {"HSE06": 1.37, "HISS": 1.41, "r²SCAN": 1.49}, "in_HSE06": {"net_spin_moment_mu_B": 0, "atoms": [{"atom": "In228", "bonds_angstrom": {"O193": 2.113, "As14": 2.836, "In22": 2.967}, "bond_angles_degrees": [83.3, 103.7, 167.3], "iao_charge": 0.5}, {"atom": "In1", "bonds_angstrom": {"O104": 2.152, "O105": 2.197, "O103": 2.213, "As14": 2.596, "As9": 2.853}, "iao_charge": 0.76, "iao_charge_in_the_clean_stack": 0.76}, {"atom": "O193", "bonds_angstrom": {"Hf146": 2.058, "In228": 2.113, "Hf115": 2.18}, "bond_angles_degrees": [101.6, 103.8, 153.6], "iao_charge": -0.8, "iao_charge_in_the_clean_stack": -0.81}, {"atom": "In5", "bonds_angstrom": {"O109": 2.135, "O218": 2.186, "O184": 2.192, "As10": 2.618}, "bond_angles_degrees": [81.6, 93.6, 98.8, 105.8, 128.4, 130.6], "iao_charge": 0.91, "iao_charge_in_the_clean_stack": 0.83}, {"atom": "O104", "bonds_angstrom": {"Hf222": 1.964, "In1": 2.152, "In2": 2.359}, "bond_angles_degrees": [92.0, 105.5, 123.9], "iao_charge": -0.81, "iao_charge_in_the_clean_stack": -0.81}, {"atom": "As14", "bonds_angstrom": {"In1": 2.596, "In6": 2.6, "In17": 2.7, "In228": 2.836}, "bond_angles_degrees": [87.4, 90.9, 97.1, 98.2, 105.7, 164.4], "iao_charge": -0.31, "iao_charge_in_the_clean_stack": -0.28}, {"atom": "In22", "bonds_angstrom": {"As30": 2.69, "As29": 2.741, "In23": 2.89, "In228": 2.967}, "bond_angles_degrees": [94.1, 102.4, 112.2, 115.0, 115.2, 116.0], "iao_charge": 0.12, "iao_charge_in_the_clean_stack": 0.29}, {"atom": "In86", "bonds_angstrom": {"O223": 2.129, "O98": 2.149, "As78": 2.615, "As77": 2.623}, "bond_angles_degrees": [79.4, 92.5, 96.4, 97.9, 111.4, 150.6], "iao_charge": 0.78, "iao_charge_in_the_clean_stack": 0.82}], "new_bonds_angstrom": {"In1–O104": 2.15, "In2–O104": 2.36, "In5–O184": 2.19, "In5–O218": 2.19, "In8–O134": 2.22, "As14–In228": 2.84, "In22–In23": 2.89, "In22–In228": 2.97, "O111–Hf200": 2.79, "Hf127–O156": 2.57, "O129–Hf158": 2.17, "Hf131–O173": 2.75, "O145–Hf221": 2.42, "Hf148–O157": 2.73, "O153–Hf200": 2.35, "O193–In228": 2.11}, "broken_bonds_angstrom": {"In1–O193": 3.48, "In5–O104": 2.98, "As14–In22": 3.86, "In86–O92": 2.89, "Hf120–O152": 3.47, "O135–Hf221": 3.04, "Hf158–O202": 3.0}, "largest_move_of_a_host_atom_angstrom": {"within 5 Å": 1.25, "beyond": 1.78}, "included_correction_for_periodic_images_eV": 0.2, "near_atoms_angstrom": {"In228": [2.06, -0.3, -0.18], "O109": [0.31, -1.05, -1.92], "In5": [-1.7, -1.36, -1.26], "In22": [0.97, 0.09, 2.55], "As10": [-2.53, -2.19, 1.08], "In23": [-1.1, 2.1, 2.62], "Hf115": [1.26, 0.33, -3.35], "O193": [2.97, -0.14, -2.08], "O112": [1.2, 2.23, -2.65], "O218": [-2.74, -0.24, -2.82], "In8": [2.09, 3.46, -1.15], "Hf179": [0.41, -2.87, -3.11], "O184": [-1.49, -3.16, -2.5], "As14": [3.41, -2.49, 1.02], "As29": [0.42, -2.19, 3.97], "H108": [-3.98, 1.92, -1.65], "O102": [0.38, 4.55, -1.69], "In6": [2.25, -4.41, -0.29], "O104": [-4.64, -1.68, -0.86], "As30": [3.18, 0.67, 3.97], "Hf222": [-4.57, -1.15, -2.75], "Hf146": [4.59, 0.07, -3.34], "In2": [-4.23, -3.88, -0.1], "In1": [5.49, -1.83, -0.38], "As9": [-6.02, 0.61, 0.92], "O105": [5.44, -1.7, -2.57], "In17": [4.92, -4.05, 2.62], "O103": [5.95, -3.88, -1.05], "O98": [2.64, -2.78, -11.96], "As77": [0.08, 0.6, 13.29], "As78": [3.12, -2.45, 12.83], "O223": [3.58, -0.45, -13.03], "In86": [2.05, -1.74, -13.75]}}, "change of HSE06's formation energy in a cell of twice the area, eV": 0.5, "higher_forms_without_the_electronic_search": {"r²SCAN": [{"eV_higher": 0.04, "net_spin_moment_mu_B": 0, "new_bonds_angstrom": {"In1–O104": 2.15, "In2–O104": 2.45, "In5–O218": 2.46, "In8–O134": 2.19, "In22–In228": 3.04, "O109–In228": 2.31, "O111–Hf200": 2.72, "O129–Hf158": 2.34, "O145–Hf221": 2.43, "Hf148–O157": 2.44, "O153–Hf200": 2.22, "O193–In228": 2.11}, "broken_bonds_angstrom": {"In1–O193": 3.53, "In5–As10": 3.06, "In5–O104": 3.3, "Hf120–O152": 3.74, "O122–Hf148": 3.22, "O135–Hf221": 2.97, "Hf141–O152": 2.91}}, {"eV_higher": 0.08, "net_spin_moment_mu_B": 0, "new_bonds_angstrom": {"In2–O104": 2.28, "In5–H108": 2.13, "In5–O218": 2.2, "In5–In228": 2.76, "In8–O134": 2.23, "As10–In228": 2.71, "In22–In228": 2.85, "In23–In228": 3.14}, "broken_bonds_angstrom": {"In1–O193": 2.92, "In5–As10": 3.6, "H108–Hf185": 3.22}}, {"eV_higher": 0.13, "net_spin_moment_mu_B": 0, "new_bonds_angstrom": {"In2–O104": 2.29, "In5–O218": 2.17, "In5–In228": 2.76, "In8–O134": 2.24, "As10–In228": 2.71, "In22–In228": 2.89, "In23–In228": 3.12}, "broken_bonds_angstrom": {"In5–As10": 3.59}}, {"eV_higher": 0.18, "net_spin_moment_mu_B": 0, "new_bonds_angstrom": {"In3–O103": 2.23, "In5–O184": 2.22, "In8–O101": 2.37, "In8–O134": 2.13, "As16–In228": 2.69, "In22–In228": 2.75, "In23–In228": 2.75, "O145–Hf221": 2.32}, "broken_bonds_angstrom": {"In1–O103": 3.61, "In3–As16": 4.43}}, {"eV_higher": 0.43, "net_spin_moment_mu_B": 0, "new_bonds_angstrom": {"In3–O103": 2.25, "In5–In228": 2.88, "In8–O101": 2.37, "In8–O134": 2.11, "As16–In228": 2.75, "In22–In228": 2.82, "O145–Hf221": 2.32}, "broken_bonds_angstrom": {"In1–O103": 3.53, "In3–As16": 4.73}}, {"eV_higher": 0.5, "net_spin_moment_mu_B": 0, "new_bonds_angstrom": {"In3–O134": 2.34, "In5–O184": 2.24, "In5–In228": 2.79, "In8–In228": 2.91, "O109–In228": 2.14}, "broken_bonds_angstrom": {"In5–O109": 3.19}}, {"eV_higher": 0.67, "net_spin_moment_mu_B": 0, "new_bonds_angstrom": {"In5–O184": 2.19, "In8–In228": 2.79, "In22–In228": 2.81, "In23–In228": 3.13}}]}}, {"charge": "+1", "formation_energy_eV": {"HSE06": 1.76, "HISS": 1.74, "r²SCAN": 1.84}, "in_HSE06": {"net_spin_moment_mu_B": 1, "atoms": [{"atom": "In228", "bonds_angstrom": {"In22": 2.778, "As16": 2.781, "In5": 2.846, "In23": 2.906}, "bond_angles_degrees": [96.8, 98.3, 99.7, 105.5, 106.5, 145.4], "iao_charge": -0.02}, {"atom": "In1", "bonds_angstrom": {"O193": 2.119, "O105": 2.199, "As14": 2.592, "As9": 2.708}, "bond_angles_degrees": [79.1, 104.3, 109.6, 115.7, 120.3, 125.5], "iao_charge": 0.72, "iao_charge_in_the_clean_stack": 0.76}, {"atom": "O103", "bonds_angstrom": {"Hf216": 1.951, "In2": 2.161, "In3": 2.235}, "bond_angles_degrees": [101.7, 110.7, 124.0], "iao_charge": -0.8, "iao_charge_in_the_clean_stack": -0.82}, {"atom": "In3", "bonds_angstrom": {"O145": 2.127, "O107": 2.177, "O101": 2.233, "O103": 2.235, "As11": 2.603}, "iao_charge": 1.0, "iao_charge_in_the_clean_stack": 0.9}, {"atom": "As16", "bonds_angstrom": {"In8": 2.526, "In24": 2.683, "In19": 2.741, "In228": 2.781}, "bond_angles_degrees": [95.5, 103.1, 108.2, 108.7, 109.8, 129.6], "iao_charge": -0.25, "iao_charge_in_the_clean_stack": -0.28}, {"atom": "O135", "bonds_angstrom": {"Hf227": 2.048, "Hf201": 2.1, "Hf114": 2.119}, "bond_angles_degrees": [104.7, 117.6, 137.2], "iao_charge": -0.77, "iao_charge_in_the_clean_stack": -0.8}, {"atom": "Hf221", "bonds_angstrom": {"O174": 2.112, "O169": 2.113, "O208": 2.149, "O134": 2.163, "O101": 2.245, "O145": 2.287, "O110": 2.305}, "iao_charge": 1.64, "iao_charge_in_the_clean_stack": 1.59}], "new_bonds_angstrom": {"In3–O103": 2.23, "In5–In228": 2.85, "In8–O101": 2.37, "In8–O134": 2.12, "As16–In228": 2.78, "In22–In228": 2.78, "In23–In228": 2.91, "O145–Hf221": 2.29}, "broken_bonds_angstrom": {"In1–O103": 3.61, "In3–As16": 4.77, "O135–Hf221": 2.89}, "largest_move_of_a_host_atom_angstrom": {"within 5 Å": 1.76, "beyond": 0.84}, "hirshfeld_spins": {"In228": 0.26, "In23": 0.21, "As12": 0.09, "As31": 0.06}, "hyperfine_couplings_MHz": [{"atom": "In23", "isotope": "In-115", "isotropic": 485.6, "principal_values": [382.4, 387.0, 687.3]}, {"atom": "In22", "isotope": "In-115", "isotropic": 201.8, "principal_values": [181.0, 187.9, 236.4]}, {"atom": "In228", "isotope": "In-115", "isotropic": -73.6, "principal_values": [-199.8, -197.4, 176.4]}, {"atom": "As12", "isotope": "As-75", "isotropic": 45.6, "principal_values": [11.3, 13.4, 112.0]}], "localised_orbitals": [{"eV": -0.14, "spin": "up", "filling": 1.0, "share_on_the_near_atoms": 0.67, "largest_shares": {"In228": 0.2, "In23": 0.14, "As12": 0.09, "As14": 0.06}}, {"eV": 0.64, "spin": "down", "filling": 0.0, "share_on_the_near_atoms": 0.75, "largest_shares": {"In228": 0.21, "In23": 0.18, "As12": 0.08, "In22": 0.05}}], "included_correction_for_periodic_images_eV": 0.06, "near_atoms_angstrom": {"In228": [0.5, 0.93, 1.04], "In5": [-1.32, -0.42, -0.67], "O109": [0.23, -0.94, -2.18], "In22": [1.67, -1.05, 2.6], "O104": [-3.31, -0.53, -1.1], "Hf115": [1.49, 0.37, -3.24], "As10": [-2.66, -2.4, 1.0], "O112": [1.41, 2.29, -2.59], "In23": [-1.49, 2.23, 2.71], "O193": [3.31, -0.15, -2.09], "As16": [2.48, 2.88, 1.19], "Hf179": [0.42, -2.8, -3.08], "As14": [3.24, -2.65, 1.03], "O184": [-1.32, -3.43, -2.42], "O218": [-2.56, -0.1, -3.69], "In1": [4.48, -1.0, -0.54], "H108": [-3.94, 2.09, -1.64], "In8": [2.38, 3.98, -1.08], "O102": [0.48, 4.67, -1.67], "O110": [1.65, -4.16, -2.35], "In19": [4.65, 1.9, 2.56], "In24": [1.5, 4.98, 2.54], "In2": [-4.3, -4.17, 0.02], "As9": [-6.05, 0.54, 0.91], "O134": [3.05, 4.43, -3.04], "O105": [5.65, -1.57, -2.32], "O208": [3.9, -3.69, -3.64], "Hf201": [3.09, -2.68, -5.21], "O101": [3.31, -6.06, -1.19], "O107": [-5.73, 3.95, -1.38], "Hf221": [3.07, -5.65, -3.39], "O169": [1.21, 5.95, -4.19], "Hf216": [5.88, -3.54, -2.92], "O103": [6.07, -4.2, -1.1], "O135": [2.28, -4.49, -5.91], "Hf227": [0.47, -5.43, -5.91], "In3": [5.51, 5.85, -0.98], "As11": [-5.86, -5.77, 1.41], "O145": [5.32, -5.78, -3.02], "O174": [4.01, 5.96, -5.18], "Hf114": [3.82, -5.33, -7.1]}}, "change of HSE06's formation energy in a cell of twice the area, eV": -0.02, "higher_forms_without_the_electronic_search": {"HSE06": [{"eV_higher": 0.09, "net_spin_moment_mu_B": 1, "new_bonds_angstrom": {"In1–O104": 2.29, "In3–O134": 2.37, "In5–O184": 2.31, "In5–In228": 2.8, "In8–In228": 2.91, "In22–In228": 3.15, "O109–In228": 2.18}, "broken_bonds_angstrom": {"In1–O193": 3.54, "In5–O109": 3.22}}], "r²SCAN": [{"eV_higher": 0.16, "net_spin_moment_mu_B": 1, "new_bonds_angstrom": {"In3–O103": 2.36, "In5–O218": 2.19, "In5–In228": 2.73, "In8–O134": 2.24, "As10–In228": 2.91, "In22–In228": 2.83, "In23–In228": 2.9, "O145–Hf221": 2.38}, "broken_bonds_angstrom": {"In1–O103": 3.49, "In5–As10": 3.55, "O135–Hf221": 2.86}}, {"eV_higher": 0.2, "net_spin_moment_mu_B": 1, "new_bonds_angstrom": {"In5–O184": 2.28, "In5–In228": 2.95, "In8–In228": 2.81, "In22–In228": 2.82}}]}}, {"charge": "0", "formation_energy_eV": {"HSE06": 1.95, "HISS": 2.07, "r²SCAN": 1.78}, "in_HSE06": {"net_spin_moment_mu_B": 0, "atoms": [{"atom": "In228", "bonds_angstrom": {"O109": 2.236, "In5": 2.75, "In8": 2.836, "In22": 2.877}, "bond_angles_degrees": [79.7, 97.6, 103.2, 111.1, 114.9, 143.4], "iao_charge": 0.06}, {"atom": "In1", "bonds_angstrom": {"O103": 2.134, "O105": 2.141, "O104": 2.314, "As9": 2.659, "As14": 2.763}, "iao_charge": 0.81, "iao_charge_in_the_clean_stack": 0.76}, {"atom": "O193", "bonds_angstrom": {"Hf146": 1.954, "Hf115": 1.993}, "bond_angles_degrees": [109.4], "iao_charge": -0.75, "iao_charge_in_the_clean_stack": -0.81}, {"atom": "In5", "bonds_angstrom": {"O104": 2.097, "O184": 2.458, "As10": 2.557, "In228": 2.75}, "bond_angles_degrees": [86.9, 98.5, 104.2, 112.6, 120.4, 132.4], "iao_charge": 0.58, "iao_charge_in_the_clean_stack": 0.83}, {"atom": "O109", "bonds_angstrom": {"Hf179": 2.047, "Hf115": 2.061, "In228": 2.236}, "bond_angles_degrees": [104.4, 116.3, 139.0], "iao_charge": -0.78, "iao_charge_in_the_clean_stack": -0.81}], "new_bonds_angstrom": {"In1–O104": 2.31, "In3–O134": 2.41, "In5–O184": 2.46, "In5–In228": 2.75, "In8–In228": 2.84, "In22–In228": 2.88, "O109–In228": 2.24, "O145–Hf221": 2.58}, "broken_bonds_angstrom": {"In1–O193": 3.49, "In5–O109": 3.22}, "largest_move_of_a_host_atom_angstrom": {"within 5 Å": 1.14, "beyond": 1.07}, "localised_orbitals": [{"eV": -0.15, "spin": "both", "filling": 1.0, "share_on_the_near_atoms": 0.54, "largest_shares": {"In228": 0.15, "In22": 0.14, "As14": 0.08, "In8": 0.06}}], "included_correction_for_periodic_images_eV": 0.0, "near_atoms_angstrom": {"In228": [0.0, 0.0, 0.0], "O109": [0.49, -0.84, -2.01], "In5": [-2.19, -1.62, -0.4], "In8": [1.01, 2.61, -0.43], "In22": [1.63, -0.98, 2.15], "Hf115": [1.6, 0.36, -3.26], "O112": [1.44, 2.26, -2.55], "O193": [3.24, -0.14, -2.24], "Hf179": [0.31, -2.61, -3.04], "In23": [-1.58, 2.46, 2.76], "O184": [-1.54, -3.04, -2.3], "O218": [-2.58, 0.01, -3.48], "As14": [3.58, -2.43, 0.93], "O104": [-4.16, -1.21, -0.98], "O102": [0.19, 4.34, -1.44], "H108": [-3.82, 1.97, -1.6], "As10": [-3.18, -2.95, 1.54], "Hf146": [4.81, 0.15, -3.36], "As9": [-5.93, 0.59, 1.09], "In1": [5.84, -1.56, -0.41], "O105": [5.71, -1.58, -2.54], "O103": [6.12, -3.62, -0.9]}}, "change of HSE06's formation energy in a cell of twice the area, eV": 0.01, "higher_forms_without_the_electronic_search": {"HSE06": [{"eV_higher": 0.09, "net_spin_moment_mu_B": 0, "new_bonds_angstrom": {"In3–O134": 2.44, "In5–O184": 2.43, "In5–In228": 2.7, "In8–In228": 2.8, "In22–In228": 2.85, "O109–In228": 2.29, "O145–Hf221": 2.54}, "broken_bonds_angstrom": {"In5–O109": 3.15}}, {"eV_higher": 0.19, "net_spin_moment_mu_B": 0, "new_bonds_angstrom": {"In3–O103": 2.22, "In5–In228": 2.82, "In8–O101": 2.32, "In8–O134": 2.14, "As16–In228": 2.82, "In22–In228": 2.73, "In23–In228": 2.71, "O145–Hf221": 2.28}, "broken_bonds_angstrom": {"In1–O103": 3.65, "In3–As16": 4.78, "In8–O112": 2.57, "O135–Hf221": 2.91}}, {"eV_higher": 0.23, "net_spin_moment_mu_B": 0, "new_bonds_angstrom": {"In5–In228": 2.73, "In8–In228": 2.77, "In22–In228": 2.79}, "broken_bonds_angstrom": {"In1–O193": 2.91}}], "r²SCAN": [{"eV_higher": 0.08, "net_spin_moment_mu_B": 0, "new_bonds_angstrom": {"In3–O134": 2.41, "In5–O184": 2.39, "In5–In228": 2.71, "In8–In228": 2.8, "In22–In228": 2.86, "O109–In228": 2.29}, "broken_bonds_angstrom": {"In5–O109": 3.14}}, {"eV_higher": 0.23, "net_spin_moment_mu_B": 0, "new_bonds_angstrom": {"In5–O218": 2.32, "In5–In228": 2.74, "In8–In228": 2.77, "In22–In228": 2.84, "In23–In228": 3.14}, "broken_bonds_angstrom": {"In5–As10": 3.08}}, {"eV_higher": 0.3, "net_spin_moment_mu_B": 0, "new_bonds_angstrom": {"In3–O103": 2.23, "In5–In228": 2.82, "In8–O101": 2.35, "In8–O134": 2.14, "As16–In228": 2.82, "In22–In228": 2.73, "In23–In228": 2.71, "O145–Hf221": 2.29}, "broken_bonds_angstrom": {"In1–O103": 3.61, "In3–As16": 4.76, "In8–O112": 2.51, "O135–Hf221": 2.87}}, {"eV_higher": 0.51, "net_spin_moment_mu_B": 0, "new_bonds_angstrom": {"In5–O184": 2.2, "In8–In228": 2.74, "In22–In228": 2.72, "In23–In228": 2.73}, "broken_bonds_angstrom": {"In1–O193": 2.97}}]}}, {"charge": "−1", "formation_energy_eV": {"HSE06": 2.6, "HISS": 2.8, "r²SCAN": 2.26}, "in_HSE06": {"net_spin_moment_mu_B": 1, "atoms": [{"atom": "In228", "bonds_angstrom": {"In5": 2.715, "In8": 2.742, "In22": 2.756, "In23": 2.867}, "bond_angles_degrees": [95.5, 103.4, 108.1, 111.2, 114.1, 121.7], "iao_charge": -0.29}, {"atom": "In1", "bonds_angstrom": {"O105": 2.145, "O103": 2.165, "As14": 2.604, "As9": 2.692}, "bond_angles_degrees": [73.6, 92.7, 108.8, 113.3, 126.8, 135.4], "iao_charge": 0.74, "iao_charge_in_the_clean_stack": 0.76}, {"atom": "O193", "bonds_angstrom": {"Hf146": 1.99, "Hf115": 2.032}, "bond_angles_degrees": [109.6], "iao_charge": -0.79, "iao_charge_in_the_clean_stack": -0.81}], "new_bonds_angstrom": {"In5–In228": 2.72, "In8–In228": 2.74, "In22–In228": 2.76, "In23–In228": 2.87}, "broken_bonds_angstrom": {"In1–O193": 3.0}, "largest_move_of_a_host_atom_angstrom": {"within 5 Å": 0.35, "beyond": 0.47}, "hirshfeld_spins": {"In228": 0.27, "In23": 0.22, "As12": 0.08, "As26": 0.05}, "hyperfine_couplings_MHz": [{"atom": "In23", "isotope": "In-115", "isotropic": 743.2, "principal_values": [637.3, 640.1, 952.3]}, {"atom": "In228", "isotope": "In-115", "isotropic": -45.7, "principal_values": [-173.4, -172.0, 208.3]}, {"atom": "In22", "isotope": "In-115", "isotropic": 154.2, "principal_values": [136.9, 143.8, 181.8]}, {"atom": "As26", "isotope": "As-75", "isotropic": 71.9, "principal_values": [53.4, 56.5, 106.0]}], "localised_orbitals": [{"eV": 0.17, "spin": "up", "filling": 1.0, "share_on_the_near_atoms": 0.72, "largest_shares": {"In228": 0.21, "In23": 0.16, "As12": 0.09, "As26": 0.06}}, {"eV": 0.99, "spin": "down", "filling": 0.0, "share_on_the_near_atoms": 0.75, "largest_shares": {"In228": 0.22, "In23": 0.2, "As12": 0.07, "As26": 0.05}}], "included_correction_for_periodic_images_eV": 0.04, "near_atoms_angstrom": {"In228": [0.16, 0.68, 0.84], "In5": [-1.56, -0.77, -0.69], "O109": [0.16, -0.99, -2.21], "In8": [1.3, 2.8, -0.48], "In22": [1.63, -0.95, 2.51], "Hf115": [1.48, 0.25, -3.22], "O112": [1.37, 2.18, -2.56], "In23": [-1.38, 2.27, 2.65], "O104": [-3.56, -0.83, -1.06], "As10": [-2.66, -2.54, 1.13], "O193": [3.18, -0.23, -2.21], "Hf179": [0.29, -2.8, -3.15], "As14": [3.24, -2.57, 1.04], "O184": [-1.44, -3.39, -2.46], "O218": [-2.63, -0.03, -3.59], "H108": [-3.79, 1.99, -1.68], "O102": [0.25, 4.38, -1.48], "In1": [5.16, -1.55, -0.39], "Hf146": [4.77, 0.16, -3.34], "As9": [-5.93, 0.47, 0.99], "O105": [5.69, -1.55, -2.47], "O103": [6.03, -3.49, -0.8]}}, "change of HSE06's formation energy in a cell of twice the area, eV": 0.08, "higher_forms_without_the_electronic_search": {"r²SCAN": [{"eV_higher": 0.5, "net_spin_moment_mu_B": 1, "new_bonds_angstrom": {"In5–In228": 2.74, "In8–O193": 2.25, "In8–In228": 2.76, "In22–In228": 2.8, "In23–In228": 2.8}, "broken_bonds_angstrom": {"In1–O193": 3.17, "In8–O102": 3.7}}]}}, {"charge": "−2", "formation_energy_eV": {"HSE06": 3.35, "HISS": 3.67, "r²SCAN": 2.84}, "in_HSE06": {"net_spin_moment_mu_B": 0, "atoms": [{"atom": "In228", "bonds_angstrom": {"In5": 2.695, "In23": 2.698, "In22": 2.706, "In8": 2.712}, "bond_angles_degrees": [97.6, 105.6, 106.1, 110.9, 113.8, 120.5], "iao_charge": -0.42}, {"atom": "In1", "bonds_angstrom": {"O105": 2.154, "O103": 2.163, "As14": 2.601, "As9": 2.689}, "bond_angles_degrees": [73.5, 92.2, 109.5, 114.1, 128.5, 133.3], "iao_charge": 0.73, "iao_charge_in_the_clean_stack": 0.76}, {"atom": "O193", "bonds_angstrom": {"Hf146": 1.984, "Hf115": 2.025}, "bond_angles_degrees": [110.5], "iao_charge": -0.78, "iao_charge_in_the_clean_stack": -0.81}], "new_bonds_angstrom": {"In5–In228": 2.69, "In8–In228": 2.71, "In22–In228": 2.71, "In23–In228": 2.7}, "broken_bonds_angstrom": {"In1–O193": 3.06}, "largest_move_of_a_host_atom_angstrom": {"within 5 Å": 0.35, "beyond": 0.53}, "localised_orbitals": [{"eV": 0.14, "spin": "both", "filling": 1.0, "share_on_the_near_atoms": 0.65, "largest_shares": {"As10": 0.13, "In228": 0.13, "As16": 0.11, "In8": 0.1}}, {"eV": 0.54, "spin": "both", "filling": 1.0, "share_on_the_near_atoms": 0.72, "largest_shares": {"In228": 0.21, "In23": 0.18, "As12": 0.09, "As26": 0.05}}], "included_correction_for_periodic_images_eV": 0.18, "near_atoms_angstrom": {"In228": [0.18, 0.66, 0.85], "In5": [-1.55, -0.77, -0.64], "O109": [0.17, -1.0, -2.25], "In8": [1.33, 2.72, -0.49], "In22": [1.68, -0.96, 2.41], "Hf115": [1.49, 0.24, -3.23], "In23": [-1.32, 2.13, 2.54], "O112": [1.41, 2.19, -2.61], "O104": [-3.55, -0.85, -1.07], "As10": [-2.68, -2.53, 1.17], "O193": [3.18, -0.24, -2.23], "Hf179": [0.3, -2.8, -3.15], "As14": [3.3, -2.6, 1.03], "O184": [-1.42, -3.41, -2.46], "O218": [-2.63, -0.04, -3.61], "O102": [0.25, 4.35, -1.47], "H108": [-3.81, 2.0, -1.67], "In1": [5.23, -1.55, -0.37], "Hf146": [4.78, 0.14, -3.35], "As9": [-5.9, 0.49, 1.0], "O105": [5.7, -1.56, -2.47], "O103": [6.08, -3.49, -0.8]}}, "change of HSE06's formation energy in a cell of twice the area, eV": 0.01}], "to_add_to_HSE06's_formation_energies_eV": {"with In from InAs that is in equilibrium with the element As": 0.72, "with As from InAs that is in equilibrium with the element In": -0.72}, "agreement_of_the_functionals": {"formation_energies_of_one_sign": "7 of 7"}, "run_times": ["r²SCAN relaxation in our DFT code (227 atoms): 196 s on 16 vCPUs (AMD EPYC).", "search of the defect's forms with the learned potential PET-MAD, 2 runs (227 atoms): 131 to 189 s each on 16 vCPUs (Intel Xeon).", "r²SCAN single point with a search for lower states in our DFT code (227 atoms): 218 s on 32 vCPUs (AMD EPYC).", "r²SCAN rough single points on the proposed forms in our DFT code, 7 runs (227 atoms): 81 to 438 s each on 16 vCPUs (AMD EPYC, AMD EPYC 9755, Intel Xeon Platinum 8488C).", "r²SCAN relaxation in our DFT code, 72 runs (227 atoms): 15 to 66 s each on one H100.", "relaxations with a learned potential, and not DFT, 14 runs (227 atoms): 4 to 17 s each on one shared H100.", "r²SCAN single point with a search for lower states in our DFT code, 10 runs (227 atoms): 21 to 23 s each on one H100.", "HSE06 relaxation in our DFT code (227 atoms): 31 s on one H200.", "HSE06 single point with a search for lower states in our DFT code (227 atoms): 84 s on one H200.", "HSE06 relaxation in our DFT code, 21 runs (227 to 454 atoms): 27 to 273 s each on one H100.", "HSE06 single point with a search for lower states in our DFT code, 15 runs (227 atoms): 74 to 113 s each on one H100.", "HISS single point with a search for lower states in our DFT code, 7 runs (227 atoms): 87 to 118 s each on one H100.", "HISS single point with a search for lower states in our DFT code (227 atoms): 124 s on one H200.", "TASK single point with a search for lower states in our DFT code, 7 runs (227 atoms): 22 to 37 s each on one H100.", "TASK single point with a search for lower states in our DFT code (227 atoms): 225 s on 32 vCPUs (AMD EPYC).", "HSE06 relaxation in our DFT code (454 atoms): 1,822 s on 60 vCPUs (AMD EPYC)."]}